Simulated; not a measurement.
{"formula": "Ag2MgSiTe4", "space_group": "I-42m", "property": "point defect", "of": {"defect": "Te vacancy"}, "method": {"name": "r²SCAN+rVV10 supercell at one k-point, searched from several starting structures in PBEsol, corrected for its size, and set against HSE06's band edges", "program": "VASP 6.6.1, with our DFT code for the band edges and the permittivity, and pydefect 0.10.1 for the correction", "known_error": "Seven anion vacancies' levels were 0.6 eV from measured ones on average; formation energies were 0.5 eV off for Schottky and Frenkel pairs, nearly all in halides, and a like calculation of neutral oxygen vacancies was 0.8 eV off."}, "notes": ["Charges from +2 to 0 were calculated, in a supercell of 48 atoms whose images lie 11.7 Å apart. There, at one mean-value k-point, away from Γ, VASP relaxed eight defect structures with PBEsol, and then, with r²SCAN+rVV10, the best at each charge that the defect held. A relaxation stops, often at its first step in the second functional, once it is predicted to gain under 4 meV more in the first or 8 meV in the second, and that gain is counted. One that runs out of steps may have up to 50 meV left. The size correction (after Kumagai and Oba) uses a static permittivity of 9.8 to 9.9 by axis.", "The remaining notes are on the crystal's structure and ground state.", "r²SCAN+rVV10 puts Cu's and Ag's filled d levels too high, so such a compound's gap is typically 0.6 to 1.1 eV too narrow, and can close.", "With spin–orbit coupling a gap in r²SCAN+rVV10 is usually too narrow, so it needn't be nearer the real one than the gap without."], "caution": "Some of these results are doubtful; see the notes after them.", "values": {"host_band_gap_eV": 1.42, "stable_charges": [2, 1, 0], "further_charges_may_be_stable": true, "transition_levels": [{"charges": "+2/+1", "above_valence_band_eV": 0.18, "below_conduction_band_eV": 1.25}, {"charges": "+1/0", "above_valence_band_eV": 0.43, "below_conduction_band_eV": 1.0}], "formation_energy_with_fermi_level_at_valence_band_top_eV": {"+2": 1.79, "+1": 1.97, "0": 2.4}, "formation_energy_with_fermi_level_in_mid_gap_eV": 2.4, "growth_for_these_energies": {"favours_the_defect": "most", "chemical_potentials_from_elements_at_0_K_eV": {"Te": -0.09}, "in_equilibrium_with": ["the phases into which the crystal would decompose, in its place", "solid MgTe from the Materials Project", "solid MgTe₂ from the Materials Project"]}, "unpaired_electrons": {"+2": 0, "+1": 1, "0": 0}, "capture_of_a_carrier": {"charge_before": 1, "captures": "electron", "zero_phonon_line_eV": 1.0, "relaxation_energy_eV": 0.51, "mean_phonon_energy_meV": 24, "huang_rhys_factor": 20.8, "classical_barrier_to_nonradiative_capture_eV": 0.12, "emission_peak_if_radiative_eV": 0.49, "emission_width_at_300_K_eV": 0.39}}, "structure": {"cell": {"a": 6.27, "c": 12.535}, "sites": [["Ag", "4d", 0, 0.5, 0.25], ["Mg", "2a", 0, 0, 0], ["Si", "2b", 0, 0, 0.5], ["Te", "8i", 0.2297, 0.2297, 0.3799]], "relaxed_in": "r²SCAN+rVV10", "starting_structure": "a calculated one, made by putting other elements into a structure from the Materials Project or the Crystallography Open Database and relaxing it with the learned potential PET-OMat"}, "ground_state": {"method": "r²SCAN+rVV10", "program": "our DFT code", "energy_above_hull_meV_per_atom": 30, "magnetic_order": "none"}, "notes_on_the_results": {"notes": ["Aligned by the mean electrostatic potential, HSE06's valence-band top lies 0.31 eV below r²SCAN+rVV10's, and its conduction-band bottom 0.14 eV above r²SCAN+rVV10's, whose gap is 0.97 eV with the supercell's settings. These values leave out spin–orbit coupling, which narrows the ground state's gap by 0.18 eV. Unless it is said below, a deep level stays put while those edges move, so its depth changes by that edge's shift.", "At a charge of +2, one Mg atom nearby moves 2.1 Å away from the site, and then has 4 Te at 2.81 to 3.38 Å, 2 Ag at 2.97 Å and 1 Si at 3.23 Å. At a charge of +1, with one unpaired electron and 38% of the atoms' spin on one Si, one Mg atom nearby moves 2.1 Å away from the site, and then has 4 Te at 2.80 to 3.40 Å, 2 Ag at 2.96 Å and 1 Si at 3.27 Å. At a charge of 0, one Mg atom nearby moves 1.9 Å away from the site, and then has 3 Te at 2.79 to 2.89 Å, 2 Ag at 2.99 to 3.02 Å and 1 Si at 3.35 Å.", "These energies put the crystal 30 meV per atom above its competing phases of other formulas, which is within the functional's error, so it is taken as level with them, which narrows the chemical potentials' range or fixes them.", "At a charge of +1 the defect can capture an electron from the conduction-band bottom, which frees 1.00 eV. The atoms then move, by 5.2 amu^½ Å in mass-weighted distance, and give 0.51 eV to phonons, so the emission peaks at 0.49 eV. Of that relaxation, 0.04 eV is the correction for the cell's size, mostly for the ions' polarisation beyond it. The motion and its forces are only those within the cell. By the forces that set off that motion, the phonons' mean energy is 24 meV, and so the Huang–Rhys factor is 21. That makes the band 0.26 eV wide at half its height in the cold, and 0.39 eV at 300 K. The two states' parabolas cross 0.12 eV up, which is the classical barrier to capture without light. Any error in HSE06's gap passes into these energies. Stiff modes rule the phonons' mean energy, so the Huang–Rhys factor is a lower bound. In our tests in GaN, this method's emission peaks were 0.15 to 0.9 eV too low.", "No run was made at a negative charge, since the search stops where PBEsol shows no level of the defect's own for more electrons, so such a state isn't ruled out. That near the valence-band top, and at so high a charge, (+2/+1) may not lie in the gap at all, given the error of the correction for the cell's size.", "The level (+2/+1) lies inside r²SCAN's own valence band, and would leave the gap if it moved with that edge to HSE06's. Only the nearest neighbours are listed, so longer bonds may be left out."]}, "run_times": {"this_property": ["Our DFT code, r²SCAN single point, 2 runs (8 atoms): 10 s (36 k-points) and 12 s (147 k-points) on 4 vCPUs (AMD EPYC).", "Our DFT code, r²SCAN single point with band energies, 2 runs (8 atoms, 36 k-points): 12 s (bands at 17 k-points) and 16 s (bands at 39 k-points) on 4 vCPUs (AMD EPYC).", "Our DFT code, HSE06 single point with band energies (8 atoms, 75 k-points, bands at 3 k-points): 78 s on 16 vCPUs (AMD EPYC).", "Our DFT code, r²SCAN single point with band energies (8 atoms, 75 k-points, bands at 4 k-points): 12 s on 4 vCPUs (Intel Xeon Platinum 8488C).", "Our DFT code, r²SCAN DFPT Γ-point phonons, permittivity and Born charges with their ground state (8 atoms, 5×5×5 k-mesh, 7×7×7 k-mesh for the density and further k-points of its own for the field's response): 4.6 min on 4 vCPUs (Intel Xeon 6975P-C).", "pydefect, finite-size charge corrections, 8 runs: 2 to 3 s each on 4 vCPUs, summing to 19 s.", "Its runs, timed or not, include those on the perfect crystal, and any on an element, but not those behind its hull of competing phases."]}}